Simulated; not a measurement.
{"fragment": "CH3CH(CH3)NCHCHNC(CH3)CH3", "formula": "C8H15N2", "face": "NiSi(111)", "about": "Part of a network of reactions for the thermal atomic layer deposition of NiSi on itself. The slab was cut from the crystal at rev-vdW-DF2's lattice (a = 5.156, b = 3.364, c = 5.600 Å), and is 8.2 Å thick, with its lowest 57% of atoms held and Ni and Si outermost. In rev-vdW-DF2 it had the lowest surface energy, by only 1 to 3%, of 39 endings of 9 low-index faces that aren't polar, each in its smallest cell, at chemical potentials midway between those of the film's equilibria with its two neighbouring solids. In rev-vdW-DF2's tests of this slab with Cl, CO and an adatom, a finer k-mesh than the energies' moved an energy of adsorption by up to 0.01 eV (0.8%), a wider cell (where the site was the same) by 0.009 eV (0.7%), and more held layers by 0.03 eV (2.3%), where the percentages are of those energies' mean size.", "method": "Plane-wave PAW DFT. rev-vdW-DF2 made the structures and vibrations, from starts that learned potentials proposed, and r²SCAN+rVV10, optB88-vdW and RPBE are single points on those structures. optB88-vdW is close kin to rev-vdW-DF2, so their agreement shows little, and RPBE has no dispersion, so it binds large fragments too weakly. A star marks what is adsorbed. Each fragment is alone in its cell on a clean face, where a film that grows is crowded and rough. Energies are electronic, with no zero-point energy unless they say so. The slab is Ni56Si64, with its lowest 68 atoms held, in a cell of 1.54 nm² by 25 Å, with a dipole correction. Its k-mesh is 2×2 shifted for structures and 3×3 shifted for energies, which are extrapolated from a Gaussian smearing of 0.2 eV. Each energy had a search for lower electronic states. rev-vdW-DF2's also tested for a magnet, and the other methods have spin only where it found one. Free molecules and solids were relaxed in rev-vdW-DF2 too, in cells and meshes of their own, and each method has one cutoff for them and the slab. Atoms count as bonded within 1.22 times the sum of their covalent radii plus 0.1 Å, and hollows of different stacking aren't told apart. Wavenumbers are with the slab held still, so by the reduced mass the stretch of a bond to one of its atoms is too low, by up to about half where that atom is much the lighter.", "search": "The learned potential PET-MAD relaxed 112 starts, which were made by docking it at random sites. It then tried 96 changes to the lowest. Another learned potential relaxed 144 more starts. DFT relaxed 4 of the proposed structures.", "known_errors": ["Against 9 binding energies of H, O and small molecules on Ru, Rh and Ir, derived from measurements, the mean absolute error was 0.33 eV (29% of the mean size) in rev-vdW-DF2, 0.49 (43%) in r²SCAN+rVV10, 0.33 (29%) in optB88-vdW and 0.29 (25%) in RPBE. In rev-vdW-DF2, all of them were too strong. RPBE's error is mostly that of NH₃ and two alkanes, which it binds too weakly or not at all. In rev-vdW-DF2, 7 differences between them of over 0.2 eV (0.61 on average) were 25% off, and 100% had the right sign. So rev-vdW-DF2 missed our pass mark (0.2 eV and 25%, with differences under 50% off and 85% right in sign). Trends between faces are barely tested. No measured case had a halogen, a precursor or a large ligand, or was on Mo or a compound.", "A random 75 early fragments were searched again, about three times as hard and from another seed. In rev-vdW-DF2 that found a state over 0.1 eV lower (3% of a mean formation energy) in 6 of them, by at most 0.8 eV. The larger ones among them had had about 50 to 65 starts on PET-MAD, where later ones have 112."], "first_starts_that_became_something_else_on_PET-MAD": {"cyclo[CH(NC(CH3)2)CHN(CH(CH3)2)]*": 1, "cyclo[C(CH3)2N(CH(CH3)2)CHCHN]*": 1, "cyclo[C(CH3)2CH(CHNCH(CH3)2)N]*": 1}, "formation_energy_eV": {"reaction": "8 CH4(g) + 2 NH3(g) → CH3CH(CH3)NCHCHNC(CH3)CH3* + 11.5 H2(g)", "rev-vdW-DF2": 5.61, "r²SCAN+rVV10": 6.27, "optB88-vdW": 5.53, "RPBE": 9.03, "range": "3.50 eV, 53% of their mean size (0.74 eV without RPBE)", "signs": "agree"}, "in_rev-vdW-DF2": {"bonded": "N to 1 Si; C to 1 Si (×2); N to 1 Ni and 1 Si", "bonds_to_the_slab_Å": {"N10–Si(s)": [1.89], "C11–Si(s)": [1.95], "C13–Si(s)": [1.95], "N15–Si(s)": [1.89], "N15–Ni(s)": [2.15]}, "own_bonds_Å": {"C1–C5": 1.49, "C5–C6": 1.5, "C5–N10": 1.31, "N10–C11": 1.49, "C11–C13": 1.56, "C13–N15": 1.49, "N15–C16": 1.51, "C16–C18": 1.53, "C16–C22": 1.53}, "bader_charge_e": -2.04, "bader_charges_e": {"C1": -0.0, "C5": 0.59, "C6": 0.02, "N10": -1.38, "C11": -0.28, "C13": -0.29, "N15": -1.26, "C16": 0.3, "C18": 0.01, "C22": 0.01}, "work_function_eV": {"clean": 4.92, "with_it": 3.56}, "d_band_centre_of_the_bonded_atoms_when_clean_eV": -1.9, "largest_move_of_a_slab_atom_Å": 0.86, "poses_and_their_eV_above_it_on_the_structures_mesh": [["N to 1 Si; C to 1 Si (×2); N to 1 Ni and 1 Si", 0.0], ["C to 1 Si; N to 1 Si (×2); C to 1 Ni (×2)", 0.02], ["C to 1 Si; N to 1 Si (×2)", 0.25], ["C to 1 Si; N to 2 Si; N to 1 Si", 0.29]], "structure_Å": "C1 0.00 0.00 2.95; H2 0.43 0.22 3.94; H3 -0.15 -1.09 2.89; H4 0.73 0.26 2.17; C5 -1.30 0.70 2.77; C6 -2.08 1.09 3.98; H7 -1.75 0.50 4.85; H8 -1.90 2.15 4.23; H9 -3.16 0.96 3.85; N10 -1.76 0.92 1.56; C11 -3.00 1.69 1.31; H12 -3.10 2.44 2.11; C13 -4.28 0.83 1.16; H14 -4.40 0.17 2.04; N15 -5.51 1.65 1.00; C16 -6.18 2.04 2.30; H17 -7.12 2.51 1.98; C18 -6.57 0.82 3.14; H19 -7.24 1.15 3.95; H20 -7.10 0.07 2.54; H21 -5.70 0.34 3.62; C22 -5.41 3.09 3.10; H23 -4.54 2.67 3.62; H24 -5.08 3.91 2.45; H25 -6.08 3.51 3.87; Si(s) -0.90 0.40 -0.05; Si(s) -2.85 2.60 -0.41; Si(s) -4.01 -0.39 -0.33; Si(s) -6.71 1.06 -0.35; Ni(s) -5.46 3.22 -0.46"}, "notes_on_the_results": {"doubts": ["It moves an atom of the slab by 0.86 Å, so it doesn't simply lie on the face as that was cut."]}, "run_times": ["a search for a fragment's poses with the learned potential PET-MAD (145 atoms): 1,406 s on 16 vCPUs (AMD EPYC).", "relaxations with a learned potential, and not DFT (145 atoms): 44 s on one shared H100.", "rev-vdW-DF2 relaxation of a slab, 5 runs (120 to 145 atoms): 55 to 489 s each on 16 vCPUs (AMD EPYC).", "rev-vdW-DF2 single point on a slab, with a search for lower electronic states, 4 runs (120 to 145 atoms): 33 to 810 s each on 16 vCPUs (AMD EPYC, Intel Xeon).", "r²SCAN+rVV10 single point on a slab, with a search for lower electronic states, 2 runs (120 to 145 atoms): 245 to 370 s each on 16 vCPUs (AMD EPYC).", "optB88-vdW single point on a slab, with a search for lower electronic states, 2 runs (120 to 145 atoms): 84 to 115 s each on 16 vCPUs (AMD EPYC).", "RPBE single point on a slab, with a search for lower electronic states, 2 runs (120 to 145 atoms): 73 to 89 s each on 16 vCPUs (AMD EPYC).", "rev-vdW-DF2 force constants of an adsorbate by finite differences in the DFT code, 5 runs (145 atoms): 895 to 1,932 s each on 16 vCPUs (AMD EPYC, Intel Xeon)."]}